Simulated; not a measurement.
{"formula": "Ba6Ru3O14", "space_group": "P3", "property": "Bader charges", "method": {"name": "r²SCAN, with Bader's analysis of the density", "program": "our DFT code", "known_error": "In our tests on over 100 crystals, our DFT code's and VASP's mean charges of an element differed by 0.01 e in the median, and by about 0.3 e at most, in perchlorates, where our DFT code's match a calculation with all the electrons."}, "notes": ["Sites are numbered by element in the order of the structure's list, and are given only where an element's atoms differ by 0.05 e or more.", "A Bader charge is not an oxidation state: in a salt it's usually smaller, and in an alloy it also counts how the atoms share the space.", "Our own script averages the atoms' charges, and gives any maximum of the density on a bond between two like atoms of a non-metal or metalloid to those atoms.", "Electrons between the atoms, as in an electride, count as an atom's unless the density has a maximum there.", "The remaining notes are on the crystal's structure and ground state.", "Without a U, r²SCAN can turn an insulating oxide or halide with moments into a metal.", "r²SCAN can give a metal moments that are too large, or that the real one lacks, and can choose the wrong order."], "caution": "The crystal's structure or ground state is in some doubt; see the notes after the results.", "structure": {"cell": {"a": 9.549, "c": 5.228}, "sites": [["Ba", "3d", 0.0096, 0.4399, 0], ["Ba", "3d", 0.3122, 0.2261, 0.465], ["Ru", "1a", 0, 0, 0.0238], ["Ru", "1b", "1/3", "2/3", 0.5598], ["Ru", "1c", "2/3", "1/3", 0.7047], ["O", "1a", 0, 0, 0.6836], ["O", "1b", "1/3", "2/3", 0.2195], ["O", "3d", 0.0549, 0.1949, 0.1644], ["O", "3d", 0.1997, 0.7297, 0.6879], ["O", "3d", 0.4681, 0.2713, 0.9133], ["O", "3d", 0.5276, 0.1348, 0.5017]], "relaxed_in": "r²SCAN", "starting_structure": "a calculated one from the Alexandria database"}, "values": {"mean_charges_e": {"Ba": 1.59, "Ru": 1.95, "O": -1.1}, "charges_of_unlike_sites_e": {"Ru1": 1.89, "Ru2": 1.98, "Ru3": 1.99, "O1": -1.02, "O2": -1.0, "O3": -1.04, "O4": -0.99, "O5": -1.22, "O6": -1.21}, "mean_basin_volumes_Å3": {"Ba": 24.7, "Ru": 12.2, "O": 16.3}}, "ground_state": {"method": "r²SCAN", "program": "our DFT code", "energy_above_hull_meV_per_atom": 99, "magnetic_order": "ferrimagnetic", "kind_of_order_is_decided_in_this_method": false}, "notes_on_the_results": {"notes": ["The remaining notes are on the crystal's structure and ground state.", "A distortion to a lower symmetry strains the crystal by up to 0.6% and shifts atoms by up to 0.08 Å, which is averaged out in the structure that is given.", "The ground state's Fermi level lies about 0.1 eV above a gap of about 0.5 eV, with 1 electron between them for every 23 atoms, and about 0.5 eV below a gap of about 0.3 eV, with 3 holes between them for every 23 atoms.", "The ground state leaves out spin–orbit coupling, which is strong on Ru, and can change or remove the moments, and with them the order and any gap."]}, "run_times": {"this_property": ["Our DFT code, r²SCAN single point with Bader charges (46 atoms, 144 k-points, spin-polarised): 23 min on 16 vCPUs (AMD EPYC)."]}}